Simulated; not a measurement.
{"formula": "Mg3Au4", "space_group": "I4/mmm", "property": "electric field gradients and quadrupole couplings", "method": {"name": "r²SCAN", "program": "dft", "known_error": "These runs use's own PAW data, which differ from the ground state's."}, "notes": ["The gradients are for atoms at rest. Vzz is the tensor's principal value of largest size. A coupling is the size of eQVzz/h, for the isotope's tabulated quadrupole moment Q (Stone, IAEA, INDC(NDS)-0833, 2021). A site's number counts its element's sites in the structure's order.", "Spin–orbit coupling is left out, which can move the gradients at and beside Au. In our tests it moved some heavy elements' by next to nothing, and Bi's in Bi₂Se₃ by over half."], "caution": "Some of these results are doubtful; see the notes after them.", "structure": {"cell": {"a": 3.38, "c": 21.446}, "sites": [["Mg", "2a", 0, 0, 0], ["Mg", "4e", 0, 0, 0.1461], ["Au", "4e", 0, 0, 0.2888], ["Au", "4e", 0, 0, 0.4283]], "relaxed_in": "r²SCAN", "starting_structure": "a guess, made by putting other elements into another crystal's structure, and relaxing or resizing it with learned potentials"}, "values": {"sites": {"Mg1": {"Vzz_1e21_V_per_m2": 0.03}, "Mg2": {"Vzz_1e21_V_per_m2": 0.22, "asymmetry": 0.0, "isotope": "25Mg", "quadrupole_coupling_size_MHz": 1.04, "highest_NQR_line_MHz": 0.312}, "Au1": {"Vzz_1e21_V_per_m2": -9.38, "asymmetry": 0.0, "Vzz_axis": "along c (along its bonds to Au and Mg)", "isotope": "197Au", "quadrupole_coupling_size_MHz": 124, "highest_NQR_line_MHz": 62.0}, "Au2": {"Vzz_1e21_V_per_m2": -12.6, "asymmetry": 0.0, "Vzz_axis": "along c (towards a neighbouring Au)", "isotope": "197Au", "quadrupole_coupling_size_MHz": 167, "highest_NQR_line_MHz": 83.3}}}, "ground_state": {"method": "r²SCAN", "program": "dft", "energy_above_hull_meV_per_atom": 8, "magnetic_order": "none"}, "notes_on_the_results": {"notes": ["By Löwdin's projections in the DFT code, Au1's d orbitals hold 9.82 electrons, and dxy + dx²−y² − (dxz + dyz)/2 − dz² is +0.01, with z along the axis of Vzz; Au2's d orbitals hold 9.82 electrons, and dxy + dx²−y² − (dxz + dyz)/2 − dz² is +0.02, with z along the axis of Vzz. These counts move charge from anions to cations, so they compare only between sites with like neighbours, and to about 0.03 electron. A positive imbalance makes Vzz more positive, but uneven p orbitals, which aren't counted, often outweigh it.", "The gradient at Au1 and Au2 is less sure than the known error says. Those of linear gold(I) were 11 to 38% too small, and those of square-planar gold(III) up to 1.9 mm/s off, most of all where the measured one is near zero.", "At Mg1 and Mg2, a coarser mesh of k-points may change the gradient by up to a quarter, or by 0.04 × 10²¹ V/m² where it is small.", "At Mg1 the asymmetry comes out as 0.00, and 25Mg's coupling and highest NQR line as 0.121 and 0.036 MHz. Only Vzz is given as a value, and it shows only that the gradient is near zero, since in a metal so small a one may be mostly the k-mesh's noise."]}, "run_times": {"this_property": ["r²SCAN single point with electric field gradients (7 atoms, 3,125 k-points): 1.7 min on 4 vCPUs (Intel Xeon).", "r²SCAN single point with electric field gradients on a coarser k-mesh as a check (7 atoms, 1,600 k-points): 52 s on 4 vCPUs (Intel Xeon).", "r²SCAN single point (7 atoms, 675 k-points): 13 s on 4 vCPUs (AMD EPYC).", "Together these used 11 vCPU-minutes."]}}